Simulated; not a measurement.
{"formula": "SrFe3(CO3)4", "space_group": "R3", "property": "electric field gradients and quadrupole couplings", "method": {"name": "r²SCAN+U (U = 2.5 eV on Fe)", "program": "dft", "known_error": "In our tests on 74 crystals, none a known magnet or with a U, 83 quadrupole couplings lay typically 10% from the measured ones, but small ones can be far off, and in four salts with nearly degenerate d orbitals Fe's Mössbauer splittings were mostly 1.6 to 3 times too large."}, "notes": ["The gradients are for atoms at rest. Vzz is the tensor's principal value of largest size. A coupling is the size of eQVzz/h, for the isotope's tabulated quadrupole moment Q (Stone, IAEA, INDC(NDS)-0833, 2021). A site's number counts its element's sites in the structure's order.", "The gradients are those of the magnetic state, whose order, uneven filling of the orbitals or slight distortion can give a site a gradient or an asymmetry that the structure's symmetry forbids. Where it makes a site's atoms differ, the largest is given. An NQR line leaves out the hyperfine field of that order, which would split it.", "The remaining notes are on the crystal's structure and ground state.", "In our tests on oxides, the gap in r²SCAN with a U missed measured ones by 0.5 eV on average, and was about as often too wide as too narrow.", "r²SCAN+U can choose the wrong magnetic order, or give one to a crystal that really has none.", "With a U, an order of the d orbitals can distort a crystal far more than it really does."], "caution": "Some of these results are doubtful; see the notes after them.", "structure": {"cell": {"a": 9.673, "c": 8.084}, "sites": [["Sr", "3a", 0, 0, 0], ["Fe", "9b", 0.008, 0.5469, 0.0236], ["C", "3a", 0, 0, 0.527], ["C", "9b", 0.1232, 0.3361, 0.8605], ["O", "9b", 0.0017, 0.1934, 0.206], ["O", "9b", 0.016, 0.5959, 0.5452], ["O", "9b", 0.1219, 0.4435, 0.5], ["O", "9b", 0.134, 0.1323, 0.5274]], "relaxed_in": "r²SCAN+U (U = 2.5 eV on Fe)", "starting_structure": "a calculated one from the Alexandria database"}, "values": {"sites": {"Sr": {"Vzz_1e21_V_per_m2": -3.58, "asymmetry": 0.0, "isotope": "87Sr", "quadrupole_coupling_size_MHz": 26.4, "highest_NQR_line_MHz": 4.39}, "Fe": {"Vzz_1e21_V_per_m2": 19.5, "asymmetry": 0.11}, "C1": {"Vzz_1e21_V_per_m2": 2.9, "asymmetry": 0.0}, "C2": {"Vzz_1e21_V_per_m2": 2.95, "asymmetry": 0.13}, "O1": {"Vzz_1e21_V_per_m2": -12.9, "asymmetry": 0.92, "Vzz_axis": "at 88° to its shortest bond (to C)", "isotope": "17O", "quadrupole_coupling_size_MHz": 7.99, "highest_NQR_line_MHz": 2.14}, "O2": {"Vzz_1e21_V_per_m2": 12.4, "asymmetry": 0.8, "Vzz_axis": "towards a neighbouring C", "isotope": "17O", "quadrupole_coupling_size_MHz": 7.67, "highest_NQR_line_MHz": 2.1}, "O3": {"Vzz_1e21_V_per_m2": 12.6, "asymmetry": 0.89, "Vzz_axis": "towards a neighbouring C", "isotope": "17O", "quadrupole_coupling_size_MHz": 7.82, "highest_NQR_line_MHz": 2.11}, "O4": {"Vzz_1e21_V_per_m2": -13.0, "asymmetry": 0.97, "isotope": "17O", "quadrupole_coupling_size_MHz": 8.02, "highest_NQR_line_MHz": 2.13}}}, "ground_state": {"method": "r²SCAN+U", "program": "dft", "energy_above_hull_meV_per_atom": 27, "magnetic_order": "antiferromagnetic"}, "notes_on_the_results": {"notes": ["By Löwdin's projections, O1's p orbital along the axis of Vzz holds 1.83 electrons, and the two across it 1.54 each on average; O3's p orbital along the axis of Vzz holds 1.45 electrons, and the two across it 1.74 each on average; O4's p orbital along the axis of Vzz holds 1.85 electrons, and the two across it 1.56 each on average. These counts move charge from anions to cations, so they compare only between sites with like neighbours, and to about 0.03 electron. In our tests such counts followed large changes of a gradient, but not always those of about 10%.", "Where the asymmetry is near 1, Vzz's sign and axis say little.", "The remaining notes are on the crystal's structure and ground state.", "The crystal's relaxation began in space group R32 with 20 atoms in the primitive cell, and didn't keep that symmetry.", "The electrons with a U may settle in several states, and this is the lowest that a search found in this cell."]}, "run_times": {"this_property": ["r²SCAN+U single point with electric field gradients (40 atoms, 88 k-points, spin-polarised): 3.0 min on 16 vCPUs (AMD EPYC).", "r²SCAN+U single point (40 atoms, 88 k-points, spin-polarised): 5.3 min on 16 vCPUs (AMD EPYC).", "Together these used 2.2 vCPU-hours."]}}